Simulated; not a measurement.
{"film": "amorphous In₂O₃", "defect": "one added O", "series": "Added O atoms in amorphous In₂O₃, from site to site", "method": "Plane-wave PAW DFT in our DFT code, at the one k-point (¼, ¼, ¼) and at the film's own fixed lattice. r²SCAN found the structures, with the middle of a smooth cutoff at 330 eV in the searches and then at 540 eV. HSE06, DD-PBE0 and HISS are single points at those structures, at 510 eV. DD-PBE0 has 1/ε∞ = 0.243 of exact exchange, by the film's calculated ε∞, and HISS is a double range-separated hybrid. An even number of electrons was relaxed without spin, and then tested for a lower magnetic state in r²SCAN, but in the hybrids only at a peroxide's saddles with a narrow gap. \"HSE06, relaxed\" is no single point, but has each structure converged again in HSE06. At each charge DFT relaxed starting structures about the site. Where a first round of those gave a form of the wanted sort, with an even number of electrons, a learned potential proposed more. The lowest form of that sort was taken, which needn't be the lowest in the cell. Where hops were searched, it then settled, step by step, into any lower minimum that it reaches with its charge kept, either over less than 0.2 eV or, if that minimum is no hop away, by a way no higher than its lowest hop. The film wasn't annealed about it. At −2 the added O is an oxide ion like the rest, and is taken to be the one that is left over when all O are matched to the perfect film's sites by the least movement. At 0 two O are bonded, as a peroxide. The first starts lay within about 3.5 Å of the chosen O, and were followed wherever they relaxed to. The charge −1, which has one hole within 4.2 Å of the added O, was searched from their forms. A single hole counts as trapped if two atoms have at least 0.45 of its spin in r²SCAN, by Hirshfeld's moments. r²SCAN tends to spread a hole, and to distort the film too little about it. It may find none where a hybrid would, and the hybrids' single points may bind one too weakly. That, or a missed form, would make the correlation energy U too low. So a hole was also relaxed in HSE06 directly, with the metals pushed back from one O near the defect, and the spin set there. It began from r²SCAN's lowest minimum, or from the form with no hole, and r²SCAN's starts may include its result. In \"HSE06, relaxed\", levels and comparisons between sites take the lower of the two forms, unless that hole went over 4.2 Å away. Where it's over 0.1 eV the lower, those comparisons leave out the other methods' values that involve this charge, as a film's means always do. They leave out those values in every method where HSE06's hole didn't stay at the defect, and r²SCAN's lies over 0.2 eV above one that spread or went elsewhere. A formation energy has the Fermi level at the same method's conduction edge, counts O from ½O₂ at rest, and has Kumagai and Oba's correction for a charge's images. A level (q/q′) is the Fermi level at which those charges' lowest forms tie. Unless they say otherwise, levels are counted from the same method's conduction edge in the perfect cell, with its atoms at rest, so a positive one is in the band. The valence edge is that cell's highest filled level, and a level under it means that the holes would rather be in the band. Two charges' forms may lie at different places, and what is calculated from both then includes the energy of that move. The edges are from a 2×2×2 mesh through Γ. Electrons that spread over more than a quarter of the atoms are the band's, and give no value. Atoms' charges and spins, lengths and harmonic wavenumbers are r²SCAN's, the last with all but the defect's own atoms held. A free energy adds the ideal gases, those atoms' modes and an O₂'s spin states, less the chosen O's three modes for each O of the film that those atoms include or replace, and no other change in the film's vibrations or edges. To see whether the glass itself had relaxed, each of r²SCAN's forms was undone and relaxed, which can miss a gain. A form one hop away wasn't, and may include one. It's the end of a hop that was recorded, and others may end lower. In, Ga and Zn count as bonded to O, F or N within 2.65, 2.35 and 2.5 Å, and to Cl within 0.35 more. Two anions are bonded within 2.1 Å, or 2.3 with Cl. A metal's count of O leaves out an added O₂. Its bond to O is broken or made if it passes that length by 0.15 Å on both sides. Coordinates are in Å from the middle of the defect's anions, or from the O that has most of a lone hole, as are a form's distances to the chosen site and to other forms. The film's change leaves out any atom that is added or taken out, with its bonds.", "film's_making": "The film is modelled by 7 cubic, periodic and stoichiometric cells of 180 atoms, with no surface and no hydrogen of their own. A learned potential cooled each from a melt, at 30 K/ps from 1,900 to 700 K, at no pressure. Most compositions were cooled more slowly, but those like this one then tend to crystallise. 5 more of this film's cells were dropped for beginning to crystallise. r²SCAN relaxed the cells to zero pressure, though a cube keeps a shear stress of about 1 GPa, and aged them: it put a vacancy (neutral, and +2) or a proton at each O, or a hydride beside each metal atom, relaxed, undid that and relaxed again, and kept any form that was over 0.04 eV lower with no O–O or metal–metal bond. A wider search can still find lower ones. A sputtered or ALD film isn't made so, and its structure may differ.", "known_errors": "At 30 sites of ten such defects in three compositions, r²SCAN's search was repeated with up to twice the starts and other random shakes. Of their 55 forms, 51 kept their energy within 0.05 eV. The other four differed by 0.3 to 0.5 eV (20 to 35% of r²SCAN's mean gap), two each way, so a search can miss a lower form. In cells four times as large, relaxed again in r²SCAN at the lower cutoff and with no new search, 55 formation energies moved by 0.13 eV, and 39 levels by 0.12 (root mean squares; both about 9% of that gap). Those of charged added O, of two holes and of two trapped electrons moved by up to 0.5. At the same structures, 16 r²SCAN levels differed in VASP by 0.04 eV, and 47 formation energies by 0.08 (root mean squares; 3 and 6% of that gap). From each method's conduction edge, 27 two-electron levels of added O, and of N, F or Cl in an O's place, lay on average 0.60 eV higher in r²SCAN than in the RPA with G₀W₀'s edge, and 0.42 higher in HSE06 (20 and 14% of G₀W₀'s gap). DD-PBE0's and HISS's differed from the RPA's by 2 and 4% of it (root mean squares).", "lab_check": "No energy or level of this defect in an amorphous film was compared with a measurement, so those and their trends with composition are unchecked. We found no sound measured energy of a peroxide of In, Ga or Zn. In crystals, the enthalpies of making Li₂O₂, SrO₂ and BaO₂ from their metals' oxides and O₂ were compared with measured ones, at 298 K and with r²SCAN's harmonic modes. HSE06's were too high by 0.29 eV for each added O (a root mean square; 49% of their size), which misses our bar of 0.2 eV, DD-PBE0's by 49%, HISS's by 41% and r²SCAN's by 27%. HSE06's changes between metals were off by 17% of the measured changes, within our bar of 50%. HSE06's gap of amorphous InGaZnO₄ is 21% under measured ones, and DD-PBE0's and HISS's are 8 to 9% over.", "cell": {"atoms": "In72 O108", "side_Å": 13.44, "film's_density_g/cm³": 6.77}, "site": "cell 4, site 148, an O that was chosen at random, apart from its cell's others", "cell's_gap_eV": {"r²SCAN": 0.99, "HSE06": 1.93, "DD-PBE0": 2.55, "HISS": 2.83, "HSE06, relaxed": 2.04}, "calculated_static_permittivity_in_the_correction": 15.9, "charges": [{"charge": "0", "starting_structures": "48", "it_is": "a peroxide ion", "bonds": ["O–O at 1.503 Å"], "its_anions": [{"atom": "O", "its_metals_(and_how_many_O_each_has)": "In at 2.13 Å (7 O), In at 2.32 Å (6 O)", "Bader_charge_e": -0.72}, {"atom": "O", "its_metals_(and_how_many_O_each_has)": "In at 2.18 Å (5 O), In at 2.20 Å (6 O), In at 2.47 Å (7 O)", "Bader_charge_e": -0.72}], "from_the_chosen_site_Å": 3.52, "film's_change": {"furthest_move": "O by 0.33 Å"}, "atoms_within_3.5_Å_xyz": "O -0.27 0.39 -0.58; O 0.27 -0.39 0.58; In -1.99 -0.85 -0.29; In -0.28 1.09 2.11; In 2.09 -1.29 -0.24; In -0.08 -0.02 -2.86; O -2.50 0.18 1.47; O 1.96 -0.44 -2.20; O -0.66 2.75 0.96; O 2.99 0.63 0.23; O -1.13 -2.44 -1.51; O 0.68 1.96 -2.44; In -0.14 3.10 -0.92; O -2.25 -0.02 -2.40; O 1.35 -3.13 0.45; O -2.10 -2.58 1.05", "its_own_atoms'_wavenumbers_cm⁻¹": [864, 470, 393, 338, 254, 193], "formation_energy_eV": {"r²SCAN": 0.99, "HSE06": 1.2, "DD-PBE0": 1.19, "HISS": 1.16, "HSE06, relaxed": 1.19}, "to_add_for_a_free_energy_eV": {"against": "0.2 bar of O₂"}}, {"charge": "−1", "starting_structures": "9, of which 5 trapped their charge on other atoms", "its_anions": [{"atom": "O", "its_metals_(and_how_many_O_each_has)": "In at 2.19 Å (4 O), In at 2.19 Å (7 O), In at 2.22 Å (6 O), In at 2.23 Å (5 O)", "Bader_charge_e": -1.28}], "atoms_with_at_least_0.1_of_the_hole's_spin": [{"atom": "O", "its_metals_(and_how_many_O_each_has)": "In at 2.10 Å (5 O), In at 2.11 Å (6 O), In at 2.50 Å (7 O)", "Bader_charge_e": -1.0, "spin": 0.49, "is_the_defect's_own_atom": false}, {"atom": "O", "its_metals_(and_how_many_O_each_has)": "In at 2.07 Å (4 O), In at 2.17 Å (5 O), In at 2.23 Å (6 O)", "Bader_charge_e": -1.03, "spin": 0.43, "from_the_first_Å": 2.23, "is_the_defect's_own_atom": false}], "from_the_chosen_site_Å": 7.13, "film's_change": {"furthest_move": "O by 0.91 Å", "move_over_0.5_Å": "2 O and 1 In", "bonds_broken": "3 In–O", "bonds_made": "1 In–O"}, "atoms_within_3.5_Å_xyz": "O 0.00 0.00 0.00; In 0.99 1.92 -0.37; In -2.19 -0.05 -0.19; In 0.22 -1.23 1.84; In 0.58 -1.60 -1.44; O -1.52 -0.10 2.22; O 1.67 -2.10 0.35; O -1.53 -1.48 -1.73; O 1.28 1.28 -2.29; O -0.58 2.86 0.48; O 2.04 -0.48 2.62; O -0.64 -3.06 1.25; O -2.40 1.24 -2.10; O 2.70 1.97 0.91", "formation_energy_eV": {"r²SCAN": -0.08, "HSE06": 0.1, "DD-PBE0": -0.18, "HISS": -0.51, "HSE06, relaxed": 0.08}, "of_which_the_images'_correction_in_r²SCAN_eV": 0.07, "the_hole_as_it_relaxed_in_HSE06_directly,_with_that_method's_lengths_and_spins": {"its_anions": [{"atom": "O", "its_metals_(and_how_many_O_each_has)": "In at 2.18 Å (4 O), In at 2.19 Å (7 O), In at 2.22 Å (5 O), In at 2.22 Å (6 O)"}], "atoms_with_at_least_0.1_of_the_hole's_spin": [{"atom": "O", "its_metals_(and_how_many_O_each_has)": "In at 2.08 Å (5 O), In at 2.11 Å (6 O), In at 2.61 Å (7 O)", "spin": 0.54, "is_the_defect's_own_atom": false}, {"atom": "O", "its_metals_(and_how_many_O_each_has)": "In at 2.07 Å (4 O), In at 2.16 Å (5 O), In at 2.24 Å (6 O)", "spin": 0.42, "from_the_first_Å": 2.18, "is_the_defect's_own_atom": false}], "from_the_chosen_site_Å": 7.12, "from_the_other_charges'_forms_Å": {"0": 6.6, "−2": 0.2}, "film's_change": {"furthest_move": "O by 0.92 Å", "move_over_0.5_Å": "3 O and 1 In", "bonds_broken": "3 In–O", "bonds_made": "1 In–O"}, "formation_energy_eV": {"HSE06, relaxed": 0.08}}}, {"charge": "−2", "starting_structures": "39", "it_is": "an oxide ion", "its_anions": [{"atom": "O", "its_metals_(and_how_many_O_each_has)": "In at 2.15 Å (4 O), In at 2.17 Å (5 O), In at 2.24 Å (7 O), In at 2.26 Å (6 O)", "Bader_charge_e": -1.3}], "from_the_chosen_site_Å": 7.23, "film's_change": {"furthest_move": "O by 0.82 Å", "move_over_0.5_Å": "4 O and 1 In", "bonds_broken": "2 In–O", "bonds_made": "1 In–O"}, "atoms_within_3.5_Å_xyz": "O 0.00 0.00 0.00; In 0.92 1.92 -0.29; In 0.46 -1.64 -1.35; In -2.24 0.01 -0.04; In 0.06 -1.20 1.91; O 1.54 -2.14 0.47; O -1.69 -0.12 2.13; O -1.67 -1.49 -1.57; O 1.25 1.39 -2.23; O -0.69 2.83 0.53; O 1.90 -0.48 2.71; O -2.49 1.23 -2.00; O 2.62 1.97 1.02; O -0.77 -3.08 1.36; In 3.16 -1.06 0.98", "its_own_atoms'_wavenumbers_cm⁻¹": [504, 428, 365], "formation_energy_eV": {"r²SCAN": -0.65, "HSE06": -0.74, "DD-PBE0": -1.3, "HISS": -1.88, "HSE06, relaxed": -0.81}, "of_which_the_images'_correction_in_r²SCAN_eV": 0.32, "to_add_for_a_free_energy_eV": {"against": "0.2 bar of O₂", "100 °C": 0.39}}], "between_the_charges'_forms_in_r²SCAN_Å": {"0 and −1": 6.6, "0 and −2": 6.7, "−1 and −2": 0.2}, "levels_from_the_conduction_edge_eV": {"(0/−2)": {"r²SCAN": -0.82, "HSE06": -0.97, "DD-PBE0": -1.24, "HISS": -1.52, "HSE06, relaxed": -1.0}, "(0/−1)": {"r²SCAN": -1.07, "HSE06": -1.09, "DD-PBE0": -1.37, "HISS": -1.67, "HSE06, relaxed": -1.12}, "(−1/−2)": {"r²SCAN": -0.56, "HSE06": -0.84, "DD-PBE0": -1.12, "HISS": -1.37, "HSE06, relaxed": -0.89}}, "those_levels_over_the_valence_edge_eV": {"(0/−2)": {"r²SCAN": 0.17, "HSE06": 0.96, "DD-PBE0": 1.31, "HISS": 1.32, "HSE06, relaxed": 1.04}, "(0/−1)": {"r²SCAN": -0.08, "HSE06": 0.83, "DD-PBE0": 1.18, "HISS": 1.17, "HSE06, relaxed": 0.92}, "(−1/−2)": {"r²SCAN": 0.43, "HSE06": 1.09, "DD-PBE0": 1.43, "HISS": 1.47, "HSE06, relaxed": 1.15}}, "correlation_energy_U,_the_second_electron's_level_less_the_first's_eV": {"r²SCAN": 0.51, "HSE06": 0.26, "DD-PBE0": 0.25, "HISS": 0.3, "HSE06, relaxed": 0.23}, "stablest_of_these_charges_at_the_conduction_edge,_before_any_hop": {"r²SCAN": "−2", "HSE06": "−2", "DD-PBE0": "−2", "HISS": "−2", "HSE06, relaxed": "−2"}, "those_methods_agree_on_it": true, "notes": ["In r²SCAN the level (0/−1) is under the valence edge, so that charge's holes would rather be in the band."], "note_on_the_runs": "A run of rough relaxations has up to four, with the time of all and the steps of the longest.", "run_times": ["rough r²SCAN relaxations of a search, in our DFT code, 37 runs (180 to 181 atoms): 104 to 2,072 s each on 4 vCPUs (AMD EPYC, Intel Xeon).", "relaxations with a learned potential, and not DFT, 2 runs (181 atoms): 6 to 9 s each on one shared H100.", "r²SCAN relaxation and single point, in our DFT code, 3 runs (181 atoms): 689 to 1,065 s each on 8 vCPUs (Intel Xeon).", "single points in HSE06, DD-PBE0, HISS, with the search for lower states, in our DFT code, 3 runs (181 atoms): 39 to 113 s each on one H100.", "HSE06 relaxation and single point, in our DFT code, 4 runs (181 atoms): 24 to 64 s each on one H100.", "r²SCAN force constants by finite differences, in our DFT code, 3 runs (180 to 181 atoms): 219 to 927 s each on 8 vCPUs (AMD EPYC, Intel Xeon).", "the molecule O₂ in each method, in our DFT code (2 atoms): 53 s on one H200.", "rough r²SCAN relaxations of a search, in our DFT code (180 atoms): 16 s on one H200.", "r²SCAN relaxation and single point, in our DFT code (180 atoms): 17 s on one H200.", "single points in HSE06, DD-PBE0, HISS, with the search for lower states, in our DFT code (180 atoms): 40 s on one H200.", "HSE06 relaxation and single point, in our DFT code (180 atoms): 30 s on one H200.", "single points in r²SCAN, HSE06, DD-PBE0, HISS, with the search for lower states, in our DFT code (180 atoms): 139 s on one H200.", "single points in HSE06, with the search for lower states, in our DFT code (180 atoms): 42 s on one H200."]}